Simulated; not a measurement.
{"formula": "Ag3SbS3", "space_group": "R3c", "property": "electric field gradients and quadrupole couplings", "method": {"name": "r²SCAN", "program": "dft", "known_error": "In our tests on 74 crystals, 83 quadrupole couplings of various elements lay typically 10% from the measured ones, and within 25% four times in five, though small ones can be far off."}, "notes": ["The gradients are for atoms at rest. Vzz is the tensor's principal value of largest size. A coupling is the size of eQVzz/h, for the isotope's tabulated quadrupole moment Q (Stone, IAEA, INDC(NDS)-0833, 2021).", "Spin–orbit coupling is left out, which can move the gradients at and beside Sb. In our tests it moved some heavy elements' by next to nothing, and Bi's in Bi₂Se₃ by over half.", "The remaining notes are on the crystal's structure and ground state.", "A real form can lie above another if it is made at high pressure or temperature. DFT can also misrank two forms, as r²SCAN puts rutile above anatase, and hcp Co above bcc.", "r²SCAN puts Cu's and Ag's filled d levels too high, so such a compound's gap is typically 0.6 to 1.1 eV too narrow, and can close."], "caution": "The crystal's structure or ground state is in some doubt; see the notes after the results.", "values": {"sites": {"Ag": {"Vzz_1e21_V_per_m2": -15.7, "asymmetry": 0.68}, "Sb": {"Vzz_1e21_V_per_m2": -23.4, "asymmetry": 0.0, "Vzz_axis": "along c", "isotope": "121Sb", "quadrupole_coupling_size_MHz": 307, "highest_NQR_line_MHz": 92.2}, "S": {"Vzz_1e21_V_per_m2": 9.37, "asymmetry": 0.1, "isotope": "33S", "quadrupole_coupling_size_MHz": 15.7, "highest_NQR_line_MHz": 7.87}}}, "structure": {"cell": {"a": 10.931, "c": 9.261}, "sites": [["Ag", "18b", 0.0415, 0.4139, 0], ["Sb", "6a", 0, 0, 0.1333], ["S", "18b", 0.2135, 0.441, 0.6656]], "relaxed_in": "r²SCAN", "starting_structure": "a measured one from the Crystallography Open Database"}, "ground_state": {"method": "r²SCAN", "program": "dft", "energy_above_hull_meV_per_atom": 9, "magnetic_order": "none"}, "notes_on_the_results": {"notes": ["By Löwdin's projections, Sb's p orbital along the axis of Vzz holds 1.03 electrons, and the two across it 0.76 each on average. These counts move charge from anions to cations, so they compare only between sites with like neighbours, and to about 0.03 electron. In our tests such counts followed large changes of a gradient, but not always those of about 10%.", "The remaining notes are on the crystal's structure and ground state.", "Its cell's c ends 6% longer than in the measured structure from which it began, which is beyond the usual error.", "The crystal lies 9 meV per atom above another structure of this formula, a measured one (COD 9009268) in space group P2_1/c."]}, "run_times": {"this_property": ["r²SCAN single point with electric field gradients (14 atoms, 144 k-points): 25 s on 4 vCPUs (AMD EPYC).", "r²SCAN single point (14 atoms, 144 k-points): 37 s on 4 vCPUs (AMD EPYC).", "Together these used 4.1 vCPU-minutes."]}}